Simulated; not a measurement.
{"formula": "Bi3O4Cl", "space_group": "C2/c", "property": "the band gap as a Kohn–Sham gap plus an explicit derivative discontinuity", "method": {"name": "the GLLB-SC potential, starting from the crystal as relaxed in r²SCAN", "program": "GPAW 26.7.0", "run_in": "GLLB-SC", "in_general": "Kuisma and colleagues' potential (2010) models exact exchange, and jumps when an electron is added. It runs self-consistently on the ground state's structure, in any antiferromagnetic order, without spin–orbit coupling. Against measured gaps (Tran and Blaha's list, 2017), at measured cells, ours err by 0.35 eV without bias for 29 common s–p semiconductors. They average 0.8 eV too high for 19 wide-gap insulators, and 0.9 too low for four copper(I) compounds. GPAW gives the levels and the discontinuity, and our own scripts find the band edges. Any check in JDFTx uses pseudopotentials from an atomic solver of our own, since it can't read GPAW's files."}, "values": {"band_gap_in_GLLB-SC_in_eV": 4.4, "excess_of_the_least_direct_gap_over_the_band_gap_in_GLLB-SC_in_eV": 0.04}, "structure": {"cell": {"a": 19.452, "b": 5.692, "c": 5.73, "beta": 105.69}, "sites": [["Bi", "4e", 0, 0.704, 0.25], ["Bi", "8f", 0.1455, 0.2051, 0.4365], ["O", "8f", 0.0648, 0.4312, 0.4829], ["O", "8f", 0.0927, 0.039, 0.1082], ["Cl", "4c", 0.25, 0.25, 0]], "relaxed_in": "r²SCAN", "starting_structure": "a measured one from the Crystallography Open Database"}, "notes_on_the_results": {"notes": ["Band gap in GLLB-SC, by GPAW, on the structure that r²SCAN gave: 4.40 eV, indirect, from the zone-boundary point k = (0.5, 0.5, 0) to the zone-boundary point k = (1, 0, 0). The least direct gap is 4.45 eV, at the zone-boundary point k = (1, 0, 0). Here k is in the reciprocal axes of the conventional cell.", "The Kohn–Sham levels lie 3.18 eV apart, and the derivative discontinuity raises the empty ones by 1.22 eV.", "Band gap in r²SCAN itself, by our DFT code in the ground state: 3.00 eV, indirect, from the zone-boundary point k = (0.5, 0.5, 0) to the zone-boundary point k = (1, 0, 0)."]}, "run_times": {"this_calculation": ["GPAW, GLLB-SC ground state and band-edge search (16 atoms, 36 k-points): 7.3 min on 16 vCPUs (AMD EPYC)."]}}